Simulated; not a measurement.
{"property": "core-level binding energies and their shifts (XPS)", "surface": "hydroxylated anatase TiO₂(001), with 4.7 terminal OH per nm²", "species": "HfBr4 (hafnium tetrabromide), adsorbed whole. Its Hf is bonded to 4 O of the surface; 4 of its Br are each bonded to 1 Ti of the surface. Within the slab 2 Ti–O bonds formed.", "structure_from": "r²SCAN+rVV10 in our DFT code relaxed it, after a search with a learned potential. It's a structure in which the adsorbate stays whole, but not the lowest. In that functional it lies at -1.78 eV from the clean slab and the free adsorbate.", "series": ["Core levels after adsorption of compounds of Hf on hydroxylated anatase TiO₂(001), with 4.7 terminal OH per nm², changing the ligands", "Core levels after adsorption of the compounds MBr4 on hydroxylated anatase TiO₂(001), with 4.7 terminal OH per nm², changing the central atom M", "Core levels after adsorption of HfBr4 on hydroxylated crystalline oxides, changing the oxide"], "slab": "The slab was cut from the bulk crystal, with 4 trilayers, of which the lowest 2 are held. Split water has opened every third row of its Ti–O–Ti bridges, at places that were sought with the learned potential PET-MAD and ranked in r²SCAN+rVV10. Its back has the same ending, which is held too. Here its cell has 12 H, 78 O, 36 Ti, Hf and 4 Br in all, on 1.28 nm², which makes 0.78 of the added species per nm². The spacing of the opened rows is this cell's, and the slab leaves out the real clean face's reconstruction. One OH in six gives no hydrogen bond.", "definition": "A binding energy is the energy that takes one electron out of that atom's core shell, with the other electrons relaxed and the nuclei held, as in the main line of an X-ray photoelectron spectrum (XPS). It counts from the clean face's vacuum level, with the substrate's own lines held where they are on the clean face, as spectra are aligned in practice. A measured spectrum counts from the sample's Fermi level, and so lies several eV lower, so it's the distances between the lines here, the substrate's included, that compare with one. A shift is this line less the other, so that a positive one is a higher binding energy. Its initial-state part is the change in the depth of the shell's Kohn–Sham level without a hole, and its final-state part is the rest, which is negative where the hole is better screened. Satellites, multiplets and vibrations are left out.", "method": "Plane-wave PAW DFT in VASP 6.6.1, in r²SCAN, HSE06 and PBEsol, all on that one structure, with a cutoff of 450 eV, real-space projectors, Gaussian smearing of 0.05 eV, a shifted 2×2 mesh, and the Coulomb kernel cut off across the vacuum. The PAW files are H, O, Ti_sv, Hf_sv_GW and Br_GW. Each energy is the difference of two self-consistent total energies, with and without the hole (ΔSCF). The hole is spherical and has no spin, and the rest of the core is frozen. The runs have no spin. The electron leaves the slab. Our own classical correction turns the thin slab, with a hole in every cell, into a thick solid with one hole. It treats the hole as a charge in a layered dielectric (after Komsa and Pasquarello, Phys. Rev. Lett. 110, 095505, 2013), whose permittivity is the slab's own answer to a field in r²SCAN. With a hole the bands' fillings are held, with few or no empty bands, so VASP's warnings of too few bands and of their order are expected. The energy is minimised until a step gains under 3 meV, or for at most 16 steps (twice, if those still gain over 30), in PBEsol from the ground state's orbitals, and then in each other functional from the last one's. That aims at the state which grows out of the ground state, though where the hole pulls an empty level down, electrons can drift into it. HSE06 took one point of that mesh, plus r²SCAN's change from there to the whole mesh. Charges are Bader's, from critic2, and count the hole's own. They're only a rough guide to a shift, since a hole makes its atom's basin swell, and the border between two atoms of one element moves easily. So a species' gain of Bader electrons overstates what the hole draws from the slab, most of all where its atom is bonded to the surface. A bond here is a distance within about 0.4 Å of the sum of two covalent radii.", "scale": "The calculation gives only differences, so each functional is made to match one measured line of each element, which no shift depends on: Hf 4f7/2 at 14.2 eV from the Fermi level in hafnium (as given by the X-Ray Data Booklet), with HSE06 made to match r²SCAN on HfCl4 gas instead; Br 3d5/2 at 77.36 eV in HBr gas (as given by Beach, 1985); O 1s at 539.9 eV in H2O gas (as given by Ozaki et al., 2016); Ti 2p3/2 at 453.8 eV from the Fermi level in titanium (as given by the X-Ray Data Booklet), with HSE06 made to match r²SCAN on TiCl4 gas instead. ", "known_errors": "Our lab check was on OH, water and small molecules on oxides, half of them on TiO₂. r²SCAN missed 14 measured shifts between two lines of one element in one sample by 0.30 eV on average, or 11% of their mean size (HSE06 by 0.31 eV and PBEsol by 0.29 eV), and by 1.1 at most, and had the right sign in 14 of the 14 of 0.2 eV or more. It missed 4 distances between lines of unlike elements by 0.34 eV on average, or 0.16% (HSE06 by 0.26 eV and PBEsol by 0.53 eV), and by 0.5 at most. That met our own marks. It had no case like this one, with such a species on this sort of substrate, so these values' errors may be larger. A transition metal's own line in a compound is less sure: r²SCAN missed 6 measured shifts of Ti, Cr, Fe and Co between gases by 0.45 eV on average, or 18% (HSE06 by 0.30 eV). The scale of Hf and Ti is set in a metallic crystal, and carries over to other materials less well. On such scales r²SCAN's binding energies of gases were off from measurements by -0.1 to +0.1 eV for Sn, -1.2 to -0.3 eV for Ti, -1.1 to -0.3 eV for Cr, +0.3 to +0.4 eV for Fe and +0.2 to +0.9 eV for Co (at most 0.3%), and no other element was tested. A distance between such a line and another element's has that error too, and shifts between like compounds should be surer. On the molecules by which we chose the PAW files, r²SCAN's shifts differed on average from those of all-electron PySCF, whose whole core relaxes, by 0.04 eV for Hf (2%; 3 molecules; 0.25 eV in the final-state part alone), 0.08 eV for Br (3%; 4 molecules; 0.01 eV in the final-state part alone), 0.03 eV for O (2%; 8 molecules; 0.05 eV in the final-state part alone) and 0.09 eV for Ti (3%; 3 molecules; 0.10 eV in the final-state part alone). In tests on a few insulators and semiconductors, a line moved by 0.03 eV on average and 0.16 at most with the holes twice as far apart, at the same coverage (21 holes, in PBEsol); by 0.03 eV on average and 0.10 at most with a thicker slab (9 holes, in PBEsol); by 0.01 eV on average and 0.08 at most with a finer k-mesh (15 holes, in PBEsol); by 0.03 eV on average and 0.13 at most with a cutoff of 600 eV and exact projectors (9 holes, in r²SCAN). Between our thin slabs of one compound, the distance of the substrate's own lines from each other varies by up to about 0.4 eV (0.7 in SrTiO₃). No shift of a surface species from a free molecule was checked against measurements, and such a one also has the error of the face's vacuum level. The lines are for this coverage, and include the field of the species in the other cells. In three PBEsol tests outside metals, a quarter of the coverage moved a line by 0.14 to 0.37 eV, or 14 to 27% of the species' change to the vacuum level. A line also depends on its structure: bonds 0.02 Å shorter moved one molecule's Hf 4f by 0.22 eV.", "not_calculated": "The lines of 1 further sort of atom in or beside the species.", "substrate": {"about": "Its own lines are of a hole on one atom near the clean slab's middle, which is only 5 Å under its outermost atoms, moved by their initial-state shifts to the mean of that element's atoms there.", "binding_energy_eV": {"Ti 2p3/2": {"r²SCAN": 463.5, "HSE06": 463.84, "PBEsol": 463.03}, "O 1s": {"r²SCAN": 535.65, "HSE06": 535.76, "PBEsol": 535.69}}, "standard_deviation_of_those_atoms'_levels_in_r²SCAN_eV": {"Ti": 0.06, "O": 0.12}, "electronic_permittivity_in_the_slab's_middle_in_r²SCAN": 5.7, "change_of_the_vacuum_level_from_the_clean_face's_in_r²SCAN_eV": 0.37}, "lines": [{"line": "Hf 4f7/2", "atom": "Hf1", "which_is": "Hf in HfBr4, bonded to 4 Br, and to 4 O of the surface", "atoms_like_it_with_itself": 1, "bond_lengths_ang": {"Br": [2.77, 2.79, 2.87, 2.87], "surface O": [2.08, 2.08, 2.17, 2.19]}, "height_over_the_clean_face's_outermost_heavy_atom_ang": -0.4, "binding_energy_eV": {"r²SCAN": 22.39, "HSE06": 22.42, "PBEsol": 21.93}, "shifts": [{"from": "free HfBr4's Hf bonded to 4 Br", "eV": {"r²SCAN": -1.49, "HSE06": -1.45, "PBEsol": -1.57}, "initial-state_part_in_r²SCAN_eV": -0.22, "final-state_part_in_r²SCAN_eV": -1.27}], "in_r²SCAN": {"bader_charge_without_and_with_the_hole_e": [2.44, 2.44], "species'_gain_of_bader_electrons_with_the_hole": 0.54, "correction_for_the_hole's_images_already_included_eV": 2.46}}, {"line": "Br 3d5/2", "atom": "Br2", "which_is": "Br in HfBr4, bonded to Hf, and to Ti of the surface", "atoms_like_it_with_itself": 4, "bond_lengths_ang": {"Hf": [2.79], "surface Ti": [2.69]}, "height_over_the_clean_face's_outermost_heavy_atom_ang": 1.0, "binding_energy_eV": {"r²SCAN": 74.11, "HSE06": 74.21, "PBEsol": 74.14}, "shifts": [{"from": "free HfBr4's Br bonded to Hf", "eV": {"r²SCAN": -2.06, "HSE06": -1.99, "PBEsol": -2.05}, "initial-state_part_in_r²SCAN_eV": -0.63, "final-state_part_in_r²SCAN_eV": -1.43}], "in_r²SCAN": {"bader_charge_without_and_with_the_hole_e": [-0.59, 0.07], "species'_gain_of_bader_electrons_with_the_hole": 0.3, "range_of_the_like_atoms'_initial-state_shifts_from_this_one_eV": [-0.03, 0.19], "correction_for_the_hole's_images_already_included_eV": 2.57}}, {"line": "O 1s", "atom": "O3", "which_is": "surface O bonded to 3 Ti, and to Hf of the species", "atoms_like_it_with_itself": 2, "bond_lengths_ang": {"Ti": [2.03, 2.03, 2.18], "species Hf": [2.19]}, "height_over_the_clean_face's_outermost_heavy_atom_ang": -1.8, "binding_energy_eV": {"r²SCAN": 535.88, "HSE06": 536.01, "PBEsol": 535.9}, "shifts": [{"from": "the substrate's own line", "eV": {"r²SCAN": 0.22, "HSE06": 0.25, "PBEsol": 0.21}, "initial-state_part_in_r²SCAN_eV": 0.05, "final-state_part_in_r²SCAN_eV": 0.17}], "in_r²SCAN": {"bader_charge_without_and_with_the_hole_e": [-1.27, -0.81], "range_of_the_like_atoms'_initial-state_shifts_from_this_one_eV": [0.0, 0.07], "correction_for_the_hole's_images_already_included_eV": 2.37}}, {"line": "Ti 2p3/2", "atom": "Ti4", "which_is": "surface Ti bonded to 5 O, and to Br of the species", "atoms_like_it_with_itself": 4, "bond_lengths_ang": {"O": [1.76, 1.86, 1.97, 2.01, 2.03], "species Br": [2.58]}, "height_over_the_clean_face's_outermost_heavy_atom_ang": -1.6, "doubt": "Its energy was slow to settle, probably as electrons drifted into a level that the hole pulls down. So every functional's value may include some or all of that transfer, and a measured line may be split, or lie higher. ", "binding_energy_eV": {"r²SCAN": 463.0, "HSE06": 463.28, "PBEsol": 462.56}, "shifts": [{"from": "the substrate's own line", "eV": {"r²SCAN": -0.5, "HSE06": -0.56, "PBEsol": -0.47}, "initial-state_part_in_r²SCAN_eV": -0.51, "final-state_part_in_r²SCAN_eV": 0.01}], "in_r²SCAN": {"bader_charge_without_and_with_the_hole_e": [2.26, 2.03], "range_of_the_like_atoms'_initial-state_shifts_from_this_one_eV": [-0.03, 0.21], "correction_for_the_hole's_images_already_included_eV": 2.41}}, {"line": "O 1s", "atom": "O5", "which_is": "surface O bonded to 2 Ti, and to Hf of the species", "atoms_like_it_with_itself": 2, "bond_lengths_ang": {"Ti": [1.85, 2.04], "species Hf": [2.08]}, "height_over_the_clean_face's_outermost_heavy_atom_ang": -1.3, "binding_energy_eV": {"r²SCAN": 535.45, "HSE06": 535.54, "PBEsol": 535.52}, "shifts": [{"from": "the substrate's own line", "eV": {"r²SCAN": -0.2, "HSE06": -0.21, "PBEsol": -0.16}, "initial-state_part_in_r²SCAN_eV": -0.42, "final-state_part_in_r²SCAN_eV": 0.22}], "in_r²SCAN": {"bader_charge_without_and_with_the_hole_e": [-1.19, -0.77], "correction_for_the_hole's_images_already_included_eV": 2.41}}, {"line": "Ti 2p3/2", "atom": "Ti6", "which_is": "surface Ti bonded to 6 O", "atoms_like_it_with_itself": 2, "bond_lengths_ang": {"O": [1.82, 1.83, 1.95, 1.99, 2.07, 2.13]}, "height_over_the_clean_face's_outermost_heavy_atom_ang": -1.5, "doubt": "Its energy was slow to settle, probably as electrons drifted into a level that the hole pulls down. So every functional's value may include some or all of that transfer, and a measured line may be split, or lie higher. ", "binding_energy_eV": {"r²SCAN": 463.13, "HSE06": 463.44, "PBEsol": 462.68}, "shifts": [{"from": "the substrate's own line", "eV": {"r²SCAN": -0.37, "HSE06": -0.4, "PBEsol": -0.35}, "initial-state_part_in_r²SCAN_eV": -0.57, "final-state_part_in_r²SCAN_eV": 0.2}], "in_r²SCAN": {"bader_charge_without_and_with_the_hole_e": [2.34, 2.13], "correction_for_the_hole's_images_already_included_eV": 2.39}}], "agreement_of_the_functionals": {"shifts_whose_sign_they_agree_on": 6, "shifts_whose_sign_they_disagree_on": 0, "their_mean_span": "0.07 eV, or 9% of the shifts' mean size"}, "clean_face's_top_atoms'_binding_energies_in_r²SCAN_eV": ["O bonded to H and Ti, 0.1 Å deep: 536.17", "O bonded to H and Ti, 0.1 Å deep: 536.97", "Ti bonded to 5 O, 1.7 Å deep: 463.21", "O bonded to 2 Ti, 0.9 Å deep: 535.73", "O bonded to 3 Ti, 1.9 Å deep: 535.79", "O bonded to 3 Ti, 3.5 Å deep: 535.63"], "structure": {"about": "In Å, with z along the outward normal. The atoms with lines are numbered, and the rest of the species and the slab's nearest atoms follow.", "cell_ang": [[11.325, 0.0, 0.0], [0.0, 11.325, 0.0], [0.0, 0.0, 23.0]], "atoms": ["Hf1 0.00 0.00 0.00", "Br2 1.71 -1.68 1.42", "O3 0.00 -1.67 -1.42", "Ti4 1.95 1.98 -1.25", "O5 -1.85 -0.02 -0.95", "Ti6 -1.88 5.57 -1.10", "Br -1.70 1.91 1.31", "Br -1.69 -1.66 1.45", "Br 1.72 1.88 1.32", "O 1.76 3.73 -1.15", "O -1.79 5.53 0.72", "O -1.84 3.74 -1.18", "Ti -2.02 -1.84 -1.24", "O 3.77 1.88 -1.66", "O 0.00 5.72 -1.63", "O 1.85 1.86 -3.22", "O -3.81 5.65 -1.58", "O -0.01 1.61 -1.45", "Ti 2.02 -1.85 -1.24", "O 1.84 -0.02 -0.97", "Ti -1.97 1.99 -1.24", "O -1.91 7.61 -0.73", "O -1.91 5.70 -3.23", "Ti 0.00 -1.94 -3.58", "H -1.74 7.56 0.23", "H 1.70 -3.78 0.18", "H -1.68 4.70 1.20", "O -1.88 -2.03 -3.13", "O 1.88 -2.02 -3.14", "O -3.83 -1.81 -1.62", "O -3.78 1.84 -1.65", "H 1.92 4.72 1.18", "O 1.88 -3.73 -0.77"]}, "run_times": ["the ground state of a slab in VASP, in PBEsol and then r²SCAN, with its answer to a field (131 atoms): 1,806 s on 16 vCPUs (Intel Xeon).", "the ground state of a slab in VASP, in PBEsol and then r²SCAN and then HSE06 (131 atoms): 5,396 s on 16 vCPUs (Intel Xeon).", "a core hole of a slab in VASP, in PBEsol and then r²SCAN, 6 runs (131 atoms): 722 to 1,100 s each on 16 vCPUs (AMD EPYC, Intel Xeon).", "a core hole of a slab in VASP, in PBEsol and then r²SCAN and then HSE06, 6 runs (131 atoms): 2,397 to 3,570 s each on 16 vCPUs (AMD EPYC, Intel Xeon)."]}